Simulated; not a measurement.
{"formula": "K3Na2IrO6", "space_group": "C2/m", "property": "band gap", "method": {"name": "HSE06, without phonons or spin–orbit coupling", "program": "dft", "known_error": "In our one test on a magnet of a 4d or 5d metal HSE06's gap was about 2 eV wider than the measured one, and in 44 magnetic insulators of 3d metals it missed by 0.7 eV on average."}, "notes": ["The least direct gap is taken within one spin.", "HSE06's band edges were sought on its k-mesh, at points where the ground state's bands lie at or near their edges, and where its own levels pointed to a narrower gap. So a place that symmetry doesn't fix is usually taken from those bands, and is only rough.", "HSE06 with spin–orbit coupling isn't set up here for magnets.", "Spin–orbit coupling, which is left out, may change this gap.", "An atomic sphere holds only a third to three quarters of a 4d or 5d ion's spin.", "Coordinates of k are in the reciprocal axes of the conventional cell.", "The remaining notes are on the crystal's structure and ground state.", "Without a U, r²SCAN can turn an insulating oxide or halide with moments into a metal.", "The magnetic orders were compared without spin–orbit coupling, which is strong on Ir, and can change which is lowest.", "r²SCAN can give a metal moments that are too large, or that the real one lacks, and can choose the wrong order."], "caution": "Some of these results are doubtful; see the notes after them.", "values": {"band_gap_eV": 0.9, "gap_type": "indirect", "valence_top_at": "zone-boundary point k = (0, 1, 0)", "conduction_bottom_at": "Γ", "least_direct_gap_eV": 0.98, "least_direct_gap_at": "near k = (0.46, 0.02, −0.48)", "band_gap_with_spin_orbit_eV": null, "sizes_of_the_largest_moments_within_atomic_spheres_μB": {"Ir": 0.81, "O": 0.27}}, "structure": {"cell": {"a": 5.835, "b": 10.045, "c": 6.154, "beta": 108.27}, "sites": [["K", "2a", 0, 0, 0], ["K", "4g", 0, 0.3222, 0], ["Na", "4h", 0, 0.1654, 0.5], ["Ir", "2d", 0, 0.5, 0.5], ["O", "4i", 0.295, 0, 0.6914], ["O", "8j", 0.1989, 0.364, 0.6855]], "relaxed_in": "r²SCAN", "starting_structure": "a calculated one from the Alexandria database"}, "ground_state": {"method": "r²SCAN", "program": "dft", "energy_above_hull_meV_per_atom": 11, "band_gap_eV": 0.0, "band_gap_with_spin_orbit_eV": 0.0, "magnetic_order": "ferromagnetic", "kind_of_order_is_decided_in_this_method": false}, "notes_on_the_results": {"notes": ["Both edges belong to the majority spin.", "HSE06 can hold up moments and open a false gap in a compound of a 4d or 5d metal that is really a metal, as many ruthenates and molybdates are.", "The structure was relaxed as a metal's, since r²SCAN leaves it no gap.", "The remaining notes are on the crystal's structure and ground state.", "The magnetic order is undecided, since the lowest states are too close to rank with confidence."]}, "run_times": {"this_property": ["HSE06 single point with band energies, 5 runs (12 atoms, 100 k-points, spin-polarised): from 80 s (bands at 8 k-points) to 2.3 min (bands at 16 k-points) on 16 vCPUs (Intel Xeon), summing to 9.6 min.", "PBEsol+U single point, 6 runs (12 atoms, 18 k-points, spin-polarised): 4 to 7 s each on 4 vCPUs (Intel Xeon), summing to 35 s.", "PBEsol+U search for the lowest filling of the orbitals (12 atoms, 18 k-points, spin-polarised, light settings): 47 s on 4 vCPUs (Intel Xeon).", "Together these used 2.6 vCPU-hours."]}}